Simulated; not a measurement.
{"formula": "SrRhSn2", "space_group": "Cmcm", "property": "relaxed structure and formation energy", "method": {"name": "r²SCAN", "program": "dft", "known_error": "On alloys and other crystals with few anions or none in our tests, it missed measured formation enthalpies by 0.05 eV per atom and volumes by 1.5% on average. Its competing phases and elements may have used any of our builds. Put on one zero, their energies agreed within 0.13 meV per atom in nine of ten, but about one magnetic run in fifty ended in another state."}, "notes": ["A learned potential took the relaxation's first steps, and DFT finished it. No distortion of lower symmetry was looked for, except any that an order of spins or orbitals brings, so the crystal may be unstable against one.", "The values with spin–orbit coupling rest on a further run, with no atom moved. All the others leave it out.", "The hull is built from a list of measured and predicted phases of these elements, in the same method. Most of those were relaxed by a learned potential and then loosely by DFT, which in a few left the potential's cell as it was.", "In our tests the cohesive energies of 22 transition metals missed by 0.4 eV per atom on average, and a compound carries its elements' errors in proportion.", "The states at the Fermi level are averaged over about 0.1 eV.", "A label such as Sn1 counts that element's sites, in the structure's order.", "The formation energy is relative to fcc Sr (ferromagnetic in r²SCAN, unlike the real metal; the moments lower that metal by about 8 meV per Sr atom), fcc Rh and grey Sn.", "r²SCAN puts grey tin, the reference for Sn, about 0.1 eV per atom too far below white tin, the metal (against the real difference in Mehl et al., arXiv:2010.07168). So a metal's formation energy can be about 0.1 eV too high for each Sn atom, as our fit to measured intermetallics also finds, with a wide scatter. That changes its energy above the hull only where elemental Sn is a competing phase."], "structure": {"cell": {"a": 4.72, "b": 18.911, "c": 4.617}, "sites": [["Sr", "4c", 0, 0.1089, 0.25], ["Rh", "4c", 0, 0.3182, 0.25], ["Sn", "4c", 0, 0.4543, 0.25], ["Sn", "4c", 0, 0.751, 0.25]], "relaxed_in": "r²SCAN", "before_relaxation": {"source": "a calculated one from the Alexandria database", "space_group": "P2_1/m", "cell": {"a": 4.731, "b": 4.66, "c": 9.812, "beta": 103.64}, "sites": [["Sr", "2e", 0.1141, 0.25, 0.2185], ["Rh", "2e", 0.3184, 0.25, 0.637], ["Sn", "2e", 0.4444, 0.25, 0.9092], ["Sn", "2e", 0.7518, 0.25, 0.5015]]}}, "values": {"formation_energy_eV_per_atom": -0.682, "energy_above_hull_meV_per_atom": 0, "cohesive_energy_eV_per_atom": 4.12, "band_gap_eV": 0.0, "states_at_fermi_level_per_eV_per_atom": 0.49, "unenhanced_sommerfeld_coefficient_mJ_per_K2_per_mol_of_atoms": 1.15, "density_g_per_cm3": 6.9, "volume_Å3_per_atom": 25.76, "magnetic_order": "none", "formation_energy_with_spin_orbit_eV_per_atom": -0.68, "band_gap_with_spin_orbit_eV": 0.0, "states_at_fermi_level_with_spin_orbit_per_eV_per_atom": 0.49, "dimensions_of_bonding": 3, "is_polar": false, "nearest_neighbours_Å": {"Rh–Sn": 2.57, "Sr–Sn": 3.51}, "neighbours": {"Sr": "10 Sn (6 at 3.51, 2 at 3.58 and 2 at 3.76 Å) and 4 Rh at 3.58 Å", "Rh": "5 Sn (1 at 2.57, 2 at 2.65 and 2 at 2.68 Å) and 4 Sr at 3.58 Å", "Sn1": "1 Rh at 2.57 Å, 2 Sn at 2.88 Å and 6 Sr (4 at 3.51 and 2 at 3.76 Å)", "Sn2": "4 Rh (2 at 2.65 and 2 at 2.68 Å), 4 Sn at 3.30 Å and 4 Sr (2 at 3.51 and 2 at 3.58 Å)"}, "lowest_mixture_of_other_formulas": [{"formula": "SrRh4Sn6", "space_group": "I-42m", "share_of_atoms": 0.458, "formation_energy_eV_per_atom": -0.594, "structure_is_from": "OQMD"}, {"formula": "SrSn", "space_group": "Cmcm", "share_of_atoms": 0.333, "formation_energy_eV_per_atom": -0.795, "structure_is_from": "the Materials Project"}, {"formula": "SrRh2Sn2", "space_group": "P4/nmm", "share_of_atoms": 0.208, "formation_energy_eV_per_atom": -0.679, "structure_is_from": "OQMD"}], "energy_above_that_mixture_meV_per_atom": -3}, "notes_on_the_results": {"notes": ["The crystal's relaxation began in space group P2_1/m with 8 atoms in the primitive cell, and ended within 0.03 Å of the higher symmetry of space group Cmcm.", "Another structure of this formula, one built by analogy with a form of CaRhSn₂, in space group Cmcm too, lies 4 meV per atom below the crystal, which counts as a tie, and its volume is about 5% smaller.", "No lower state came from starting with parallel or opposed spins."]}, "run_times": {"relaxation_and_ground_state": ["The learned potential PET-MAD, first guess at the structure, which DFT may not use (8 atoms): 11 s on 4 vCPUs (AMD EPYC).", "r²SCAN single point, 8 runs (8 atoms): from 11 s (168 k-points, light settings) to 30 s (168 k-points, spin-polarised, light settings) on 4 vCPUs (Intel Xeon), summing to 2.4 min.", "r²SCAN single point, 4 runs (16 atoms, spin-polarised, light settings): from 9 s (84 k-points) to 22 s (98 k-points) on 16 vCPUs, summing to 58 s.", "r²SCAN relaxation, 2 runs (8 atoms): 11 s (480 k-points, 5 steps) and 25 s (196 k-points, 7 steps) on 16 vCPUs.", "r²SCAN single point with band energies (8 atoms, 252 k-points, bands at 304 k-points): 19 s on 16 vCPUs (Intel Xeon).", "r²SCAN single point with density of states (8 atoms, 96 k-points, 768-point k-mesh for the density of states): 6 s on 16 vCPUs (AMD EPYC).", "r²SCAN+SOC single point with density of states (8 atoms, 96 k-points, 768-point k-mesh for the density of states): 50 s on 16 vCPUs (Intel Xeon).", "Together these used 55 vCPU-minutes."]}}